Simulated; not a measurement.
{"formula": "CaBiCrO5", "space_group": "Pbca", "property": "magnetic ground state among collinear orders", "method": {"name": "r²SCAN+U (U = 1 eV on Cr)", "program": "dft", "known_error": "On oxides and halides with a U in our tests, it told rightly whether a magnet has a net moment or is an antiferromagnet in 158 of 184, missed measured ordered moments by 0.3 μB on average, and gave an order to 10 of 11 that really have none. Its competing phases and elements may have used any of our builds. Put on one zero, their energies agreed within 0.13 meV per atom in nine of ten, but about one magnetic run in fifty ended in another state."}, "notes": ["The moments are spins alone, and a site's is that within a sphere whose radius is about 0.4 of its atom's shortest bond.", "The values with spin–orbit coupling rest on a further run, with no atom moved and the spins started along c. All the others leave it out."], "caution": "Some of these results are doubtful; see the notes after them.", "values": {"magnetic_order": "ferromagnetic", "kind_of_order_is_decided_in_this_method": false, "net_moment_μB_per_formula_unit": 1.0, "magnetisation_T": 0.1, "site_moments_μB": {"Cr": 0.78}, "with_spin_orbit": {"sizes_of_spin_moments_μB": {"Cr": 0.78}, "net_spin_moment_μB_per_formula_unit": 1.0}, "without_it_on_the_same_k_points": {"sizes_of_spin_moments_μB": {"Cr": 0.78}, "net_spin_moment_μB_per_formula_unit": 1.0}, "list_of_orders": [{"order": "parallel spins", "energy_meV_per_magnetic_atom": 0}, {"order": "spins opposed in all of the Cr–Cr pairs at 3.66 Å and none at 4.39 Å", "energy_meV_per_magnetic_atom": 0.7}, {"order": "spins opposed in half of the Cr–Cr pairs at 3.66 Å and half at 4.39 Å", "energy_meV_per_magnetic_atom": 1.0}, {"order": "spins opposed in 1/4 of the Cr–Cr pairs at 3.66 Å and 1/4 at 4.39 Å", "energy_meV_per_magnetic_atom": 1.2}]}, "structure": {"cell": {"a": 5.453, "b": 15.401, "c": 11.121}, "sites": [["Ca", "8c", 0.0076, 0.0539, 0.1416], ["Bi", "8c", 0.0477, 0.734, 0.1523], ["Cr", "8c", 0.0148, 0.0966, 0.5953], ["O", "8c", 0.0462, 0.1974, 0.6657], ["O", "8c", 0.1357, 0.5295, 0.8141], ["O", "8c", 0.1612, 0.6205, 0.0299], ["O", "8c", 0.2044, 0.5693, 0.5466], ["O", "8c", 0.2391, 0.1545, 0.2675]], "relaxed_in": "r²SCAN+U (U = 1 eV on Cr)", "starting_structure": "a calculated one from the Materials Project"}, "ground_state": {"method": "r²SCAN+U", "program": "dft", "energy_above_hull_meV_per_atom": 24}, "notes_on_the_results": {"notes": ["By their coarse meshes of k-points, the list's energies can be several meV off.", "The magnetic order is undecided, since the lowest states are too close to rank with confidence. One of them has opposed spins and no net moment, and the values are for another.", "This is the lowest state found from 32 collinear starts. The list's distances and energies, per Cr, are from rougher runs with fewer k-points, on the structure relaxed from parallel spins. With the full k-points, and relaxed only where that promised a gain, the best other state lies 0.7 meV per Cr higher. The gap depends on the order: in r²SCAN+U and on the same k-points, another state, with opposed spins and no net moment, has a gap that is 0.19 eV wider. The list leaves out further states, from +1.4 up.", "The electrons with a U may settle in several states, and this is the lowest that a search found in this cell.", "The ground state's band edges weren't searched for again with spin–orbit coupling, so its gap with that may be too wide.", "In our tests on oxides of tetravalent or pentavalent Cr, so narrow a gap in r²SCAN with a U was typically a quarter of HSE06's. So it may be several times too narrow, though the only one that we could set against measurement was too wide."]}}